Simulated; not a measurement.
{"formula": "SrZnOsO5", "space_group": "P-1", "property": "Bader charges", "method": {"name": "r²SCAN, with Bader's analysis of the density", "program": "our DFT code", "known_error": "In our tests on over 100 crystals, our DFT code's and VASP's mean charges of an element differed by 0.01 e in the median, and by about 0.3 e at most, in perchlorates, where our DFT code's match a calculation with all the electrons."}, "notes": ["Sites are numbered by element in the order of the structure's list, and are given only where an element's atoms differ by 0.05 e or more.", "A Bader charge is not an oxidation state: in a salt it's usually smaller, and in an alloy it also counts how the atoms share the space.", "Our own script averages the atoms' charges, and gives any maximum of the density on a bond between two like atoms of a non-metal or metalloid to those atoms.", "Electrons between the atoms, as in an electride, count as an atom's unless the density has a maximum there.", "The values leave out spin–orbit coupling.", "The remaining notes are on the crystal's structure and ground state.", "Without a U, r²SCAN can turn an insulating oxide or halide with moments into a metal.", "The magnetic orders were compared without spin–orbit coupling, which is strong on Os, and can change which is lowest.", "r²SCAN can give a metal moments that are too large, or that the real one lacks, and can choose the wrong order."], "caution": "The crystal's structure or ground state is in some doubt; see the notes after the results.", "values": {"mean_charges_e": {"Sr": 1.66, "Zn": 1.34, "Os": 2.6, "O": -1.12}, "charges_of_unlike_sites_e": {"Os1": 2.54, "Os2": 2.66, "O1": -1.05, "O2": -1.17, "O3": -1.08, "O4": -1.15, "O5": -1.16}, "mean_basin_volumes_Å3": {"Sr": 16.5, "Zn": 10.8, "Os": 10.0, "O": 13.5}}, "structure": {"cell": {"a": 5.593, "b": 5.852, "c": 7.342, "alpha": 105.96, "beta": 99.52, "gamma": 109.28}, "sites": [["Sr", "2i", 0.3486, 0.6837, 0.2136], ["Zn", "2i", 0.3122, 0.69, 0.735], ["Os", "1a", 0, 0, 0], ["Os", "1b", 0, 0, 0.5], ["O", "2i", 0.0675, 0.9513, 0.2496], ["O", "2i", 0.0741, 0.7001, 0.8962], ["O", "2i", 0.255, 0.3373, 0.5905], ["O", "2i", 0.2744, 0.8816, 0.569], ["O", "2i", 0.366, 0.2244, 0.0572]], "relaxed_in": "r²SCAN", "starting_structure": "a calculated one from the Alexandria database"}, "ground_state": {"method": "r²SCAN", "program": "our DFT code", "energy_above_hull_meV_per_atom": 15, "magnetic_order": "ferrimagnetic", "kind_of_order_is_decided_in_this_method": false}, "notes_on_the_results": {"notes": ["The remaining notes are on the crystal's structure and ground state.", "The crystal's relaxation began in space group C2/c with 16 atoms in the primitive cell, and didn't keep that symmetry.", "The magnetic order is undecided, since the lowest states are too close to rank with confidence."]}, "run_times": {"this_property": ["Our DFT code, r²SCAN single point with Bader charges (32 atoms, 256 k-points, spin-polarised): 5.2 min on 16 vCPUs (Intel Xeon)."]}}